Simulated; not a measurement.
{"formula": "ScMg2Ag8", "space_group": "C2/m", "property": "optical response and colour of a metal", "method": {"name": "r²SCAN", "program": "dft", "known_error": "In our tests on 21 metals, its reflectance near 633 nm missed the measured one by 4 percentage points in the median, but by 19 to 28 in copper, TiN and AuAl₂, and in an earlier test by 38 in VN."}, "notes": ["The spectrum is that of independent particles, without local fields or spin–orbit coupling. The free electrons' damping isn't calculated, but taken as 0.1 eV. The transitions between bands are smeared by 0.1 eV, and their lifetimes, which would smooth peaks and dips, are left out.", "A reflectance is a flat surface's at normal incidence, and the colour is that of its mirror reflection in daylight. They and ε are means over polarisations. The film is free-standing and has that mean ε, and the sunlight is AM1.5G. The sphere is far smaller than the wavelength, and a value for a range is a mean over photon energy.", "r²SCAN puts the filled d bands of Ag too high, so any transitions from them begin too low, in a true metal by some tenths of an eV.", "The lowest plasmon is taken as the first energy at which ε₁ rises through zero with an ε₂ under 2, or under 5 if that zero is sharp. The strongest peak of energy loss can lie far higher. Over 8 eV ε₁ often grazes zero, so the plasmon can be many eV wide, and another zero could have counted. Its energy hasn't been tested against measurement."], "values": {"unscreened_plasma_energy_of_free_electrons_eV": 5.03, "least_unscreened_plasma_energy_over_polarisations_eV": 4.59, "polarisation_of_plasmon_and_onset": "in the direction in which the crystal conducts best", "lowest_plasmon_eV": 8.87, "interband_onset_eV": null, "reflectance_percent": {"450 nm": 68, "550 nm": 68, "633 nm": 71, "650 nm": 71}, "permittivity_at_633_nm": {"ε1": -15, "ε2": 18}, "interband_ε2": {"0.5 eV": 69, "0.75 eV": 54, "1 eV": 47, "1.25 eV": 42, "1.5 eV": 30, "2 eV": 17, "3 eV": 7.1, "5 eV": 4.2}, "plasmonic_quality_−ε1/ε2_at_633_nm": 0.81, "colour_CIELAB": {"L*": 86, "a*": 1, "b*": 1, "C*": 1}, "sunlight_absorbed_by_an_opaque_piece_percent": 28, "daylight_through_a_10_nm_film_percent": 25, "width_of_hyperbolic_range_eV": 0.0, "absorption_of_a_small_sphere_in_water_um2_per_um3": {"400 to 700 nm": 17, "700 to 1350 nm": 3.4}, "mean_interband_ε2_from_800_to_2500_nm": 47}, "structure": {"cell": {"a": 14.823, "b": 4.131, "c": 6.639, "beta": 106.43}, "sites": [["Sc", "2a", 0, 0, 0], ["Mg", "4i", 0.2757, 0, 0.3499], ["Ag", "4i", 0.0946, 0, 0.4576], ["Ag", "4i", 0.1809, 0, 0.9094], ["Ag", "4i", 0.3611, 0, 0.8103], ["Ag", "4i", 0.4568, 0, 0.2741]], "relaxed_in": "r²SCAN", "starting_structure": "a calculated one from the Alexandria database"}, "ground_state": {"method": "r²SCAN", "program": "dft", "energy_above_hull_meV_per_atom": 24, "magnetic_order": "none"}, "notes_on_the_results": {"notes": ["The free electrons' plasma energy is 5.03 eV (5.2 along b, 5.2 at 30° from c and 4.6 at 14° from a). The plasmon is given for light polarised in the direction in which the crystal conducts best. With the transitions between bands, the lowest plasmon lies at 8.87 eV, where that polarisation's ε₁ rises through zero and ε₂, with the free electrons' part, is 1.5.", "For light polarised in the direction in which the crystal conducts best, the ε₂ of the transitions between bands is already over 1 at 0.3 eV, the lowest energy that is looked at, so no onset is given. A clear window, in which it stays under 1 just above the plasmon, is looked for only where the plasmon lies under 5 eV.", "At 633 nm, depending on the polarisation, the reflectance runs from 68 to 74%, a contrast of 5 points by the unrounded values.", "The absorption of a small sphere of it in water has no strong, clear peak between 0.5 and 5 eV, but rises to 109 μm² per μm³ by 5 eV. The sphere's plasmon needs ε₁ near −3.5 and a small ε₂."]}, "run_times": {"this_property": ["r²SCAN single point with independent-particle optics (11 atoms, 360 k-points, 180-point k-mesh for the optics, 156 bands, k·p interpolation between the k-points): 51 s on 16 vCPUs (AMD EPYC)."]}}